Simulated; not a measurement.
{"formula": "TaNbPt2", "space_group": "Cmmm", "property": "orbital make-up of the electronic states", "method": {"name": "r²SCAN, with Löwdin's projections of the states", "program": "our DFT code", "known_error": "In our tests on 61 crystals, our DFT code and VASP agreed within 0.05 eV on a centre and 1 point on a share nine times in ten, but another choice of orbitals often changes a share by 10 to 60% of itself, and typically moves a centre by 0.1 eV, or by 0.3 for an early metal's d and 0.7 for a metal's p."}, "notes": ["Our DFT code projects the states on free atoms' orbitals, made orthogonal by Löwdin's method, and our own script averages over energy, so counts and shares are approximate.", "A shell's centre is the mean energy of the middle 80% of its filled states, over all its element's atoms, and its marks are the means around their 10% and 90% points. Its count includes its share of the bonds, so a formally empty shell has one too.", "Energies are from the Fermi level, and states are counted down to −12 eV, or −17 for Ta 5d and Nb 4d. A shell may have gaps between its marks, so its centre is a mean and needn't be a level. Weight in a distant band can pull a mark far out, and the centre too.", "Densities of states are of both spins, and are converged to about 5%, except beside narrow peaks and in dips. Those at the Fermi level are averaged over about 0.1 eV, so beside a steep edge they take in its tail.", "The rest of the states lies in shells that aren't named, such as most elements' outer s, or in no orbital, as between the atoms. Most metals' empty p shells aren't projected on, so their neighbours' counts and shares take in part of that weight.", "These states are calculated without spin–orbit coupling, which would split Pt 5d and Ta 5d."], "values": {"filled_shells": {"Ta 5d": {"electrons_per_atom": 4.0, "centre_eV": -2.76, "lower_mark_eV": -6.1, "upper_mark_eV": -0.5}, "Nb 4d": {"electrons_per_atom": 4.3, "centre_eV": -2.64, "lower_mark_eV": -6.0, "upper_mark_eV": -0.5}, "Pt 5d": {"electrons_per_atom": 8.8, "centre_eV": -4.34, "lower_mark_eV": -6.1, "upper_mark_eV": -2.2}}, "states_at_the_fermi_level_per_eV_per_atom": 0.54, "mean_states_per_eV_per_atom_in_ranges_from_the_fermi_level": {"−1.5 to 0 eV": 0.73, "−0.3 to 0 eV": 0.56, "0 to 0.3 eV": 0.52, "0 to 1.5 eV": 0.73}, "shares_at_the_fermi_level_percent": {"Nb 4d": 35, "Pt 5d": 29, "Ta 5d": 28, "the rest": 8}, "states_at_the_fermi_level_per_eV_per_atom_of_its_element": {"Ta 5d": 0.6, "Nb 4d": 0.74, "Pt 5d": 0.31}}, "structure": {"cell": {"a": 5.609, "b": 8.213, "c": 2.803}, "sites": [["Ta", "2a", 0, 0, 0], ["Nb", "2b", 0.5, 0, 0], ["Pt", "4f", 0.25, 0.25, 0.5]], "relaxed_in": "r²SCAN", "starting_structure": "a calculated one from the Alexandria database"}, "ground_state": {"method": "r²SCAN", "program": "our DFT code", "energy_above_hull_meV_per_atom": 8, "magnetic_order": "none"}, "notes_on_the_results": {"notes": ["Within 1.5 eV of the Fermi level the density of states, per eV and atom and averaged over about 0.1 eV, is highest (1.01) at the lower end of that range. Within 1.5 eV of the Fermi level it is lowest (0.49) at +0.25 eV."]}, "run_times": {"this_property": ["Our DFT code, r²SCAN single point with density of states (4 atoms, 832 k-points, 4,508-point k-mesh for the density of states): 42 s on 4 vCPUs (AMD EPYC)."]}}